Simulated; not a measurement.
{"formula": "YbPd2Sn", "space_group": "Fm-3m", "property": "plasma frequency and Fermi velocity", "method": {"name": "r²SCAN", "program": "The DFT code and BoltzTraP2 26.3.1", "known_error": "In our tests on 28 metals, its plasma frequencies missed the measured ones by 13% in the median and were mostly too high, most of all in the magnets Fe and FeSn, at 1.7 and 2.6 times the measured."}, "notes": ["BoltzTraP2 interpolated the bands from 560 irreducible k-points. The sums over the Fermi surface are at 300 K, without spin–orbit coupling. The plasma frequency is Drude's, unscreened. All electrons are taken to have one mean free path λ, which isn't calculated. Correlations that make electrons heavier are left out.", "These are the figures of the magnetic order that is given, and can change much with that order.", "The remaining notes are on the crystal's structure and ground state.", "A real form can lie above another if it is made at high pressure or temperature. DFT can also misrank two forms, as r²SCAN puts rutile above anatase, and hcp Co above bcc.", "r²SCAN binds trivalent Yb too weakly, by about 0.6 eV for each Yb atom beyond its usual error, and divalent YbCl₂ by 0.4, in our tests against measurement. It also puts Yb's filled 4f levels too high, which narrows the gap of a compound of divalent Yb or closes it.", "r²SCAN can give a metal moments that are too large, or that the real one lacks, and can choose the wrong order."], "caution": "The crystal's structure or ground state is in some doubt; see the notes after the results.", "structure": {"cell": {"a": 6.716}, "sites": [["Yb", "4a", 0, 0, 0], ["Pd", "8c", 0.25, 0.25, 0.25], ["Sn", "4b", 0.5, 0.5, 0.5]], "relaxed_in": "r²SCAN", "starting_structure": "a measured one from the Crystallography Open Database"}, "values": {"plasma_frequency_eV": 5.07, "rms_fermi_velocity_1e5_m_per_s": 2.97, "resistivity_times_mean_free_path_1e-16_ohm_m2": 9.86, "spin_polarisation_of_current_percent": 36}, "ground_state": {"method": "r²SCAN", "program": "dft", "energy_above_hull_meV_per_atom": 17, "magnetic_order": "ferromagnetic", "kind_of_order_is_decided_in_this_method": false}, "notes_on_the_results": {"notes": ["The mean plasma frequency is 4.17 eV for the majority spin and 2.88 eV for the minority spin, which add in squares. In these sums the two spins have 0.22 and 1.90 states per eV and atom, with root-mean-square velocities of 7.61 and 1.78 × 10⁵ m/s. With one relaxation time, the current's spin polarisation is 36%, in favour of the majority spin.", "The remaining notes are on the crystal's structure and ground state.", "Its volume ends 8% larger than in the measured structure from which it began, which is beyond the usual error.", "The crystal lies 17 meV per atom above another structure of this formula, one built by analogy with a form of HoPd₂Sn, in space group P6_3/mmc.", "The magnetic order is undecided, since the lowest states are too close to rank with confidence."]}, "run_times": {"this_property": ["r²SCAN single point with band energies, 3 runs (4 atoms, 14×14×14 k-mesh, spin-polarised): from 61 s (bands at 45 k-points) to 65 s (bands at 104 k-points) on 4 vCPUs (AMD EPYC), summing to 3.1 min.", "r²SCAN single point with band energies, 4 runs (4 atoms, 14×14×14 k-mesh, spin-polarised): from 18 s to 35 s (both of those: bands at 320 k-points) on 16 vCPUs (AMD EPYC), summing to 1.9 min.", "BoltzTraP2, band interpolation and Boltzmann transport, 4 runs (4 atoms, 9 bands): from 26 s (220 irreducible k-points) to 31 s (45 irreducible k-points) on 4 vCPUs (Intel Xeon), summing to 1.9 min.", "Together these used 51 vCPU-minutes."]}}